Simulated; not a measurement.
{"formula": "Cr2Ni3Pt4", "space_group": "C2/m", "property": "relaxed structure and formation energy", "method": {"name": "r²SCAN", "program": "dft", "known_error": "On magnetic metals in our tests, it missed measured formation enthalpies by 0.08 eV per atom and volumes by 2% on average. Its competing phases and elements may have used any of our builds. Put on one zero, their energies agreed within 0.13 meV per atom in nine of ten, but about one magnetic run in fifty ended in another state."}, "notes": ["A learned potential took the relaxation's first steps, and DFT finished it. No distortion of lower symmetry was looked for, except any that an order of spins or orbitals brings, so the crystal may be unstable against one.", "The values with spin–orbit coupling rest on a further run, with no atom moved and the spins started along c. All the others leave it out.", "The hull is built from a list of measured and predicted phases of these elements, in the same method. Most of those were relaxed by a learned potential and then loosely by DFT, which in a few left the potential's cell as it was.", "In our tests the cohesive energies of 22 transition metals missed by 0.4 eV per atom on average, and a compound carries its elements' errors in proportion.", "The states at the Fermi level are averaged over about 0.1 eV.", "A label such as Ni1 counts that element's sites, in the structure's order.", "The formation energy is relative to antiferromagnetic bcc Cr, ferromagnetic fcc Ni and fcc Pt.", "Our list of phases has no other structure of this formula, so none was compared.", "r²SCAN puts the magnetic metals Cr, Fe and Co too low in energy beside many of their compounds, so one that has been made can seem unstable, most of all where that element is among its competing phases. In our tests, the formation energies of CoSb, Co₂P, Zr₂Co, HfCo₂, FeGe, FeSi and Cr₃Si lay about 0.1 to 0.2 eV per atom above measured ones, but those of Pt's alloys with Cr or Fe (CrPt₃, FePt, FePt₃ and Fe₃Pt) lay about as far below.", "r²SCAN can give a metal moments that are too large, or that the real one lacks, and can choose the wrong order."], "values": {"formation_energy_eV_per_atom": -0.231, "energy_above_hull_meV_per_atom": 53, "cohesive_energy_eV_per_atom": 5.08, "band_gap_eV": 0.0, "states_at_fermi_level_per_eV_per_atom": 0.91, "unenhanced_sommerfeld_coefficient_mJ_per_K2_per_mol_of_atoms": 2.14, "density_g_per_cm3": 14.7, "volume_Å3_per_atom": 13.31, "magnetic_order": "antiferromagnetic", "kind_of_order_is_decided_in_this_method": true, "net_moment_μB_per_formula_unit": 0.0, "formation_energy_with_spin_orbit_eV_per_atom": -0.225, "band_gap_with_spin_orbit_eV": 0.0, "states_at_fermi_level_with_spin_orbit_per_eV_per_atom": 0.93, "dimensions_of_bonding": 3, "is_polar": false, "nearest_neighbours_Å": {"Cr–Ni": 2.56, "Ni–Pt": 2.59}, "neighbours": {"Cr": "5 Ni (1 at 2.56, 2 at 2.67 and 2 at 2.71 Å) and 7 Pt at 2.62 to 2.69 Å [cuboctahedron]", "Ni1": "8 Pt (2 at 2.64, 4 at 2.65 and 2 at 2.67 Å) and 4 Cr at 2.71 Å [cuboctahedron]", "Ni2": "3 Cr (1 at 2.56 and 2 at 2.67 Å), 6 Pt at 2.59 to 2.72 Å and 3 Ni (1 at 2.60 and 2 at 2.64 Å) [cuboctahedron]", "Pt1": "6 Ni at 2.59 to 2.72 Å, 3 Cr (2 at 2.62 and 1 at 2.69 Å) and 3 Pt (1 at 2.66 and 2 at 2.71 Å) [cuboctahedron]", "Pt2": "4 Ni (2 at 2.65, 1 at 2.67 and 1 at 2.70 Å), 4 Cr (3 at 2.67 and 1 at 2.68 Å) and 4 Pt (2 at 2.69 and 2 at 2.71 Å) [cuboctahedron]"}, "shortest_distances_of_other_pairs_Å": {"Cr–Cr": 3.8}, "lowest_mixture_of_other_formulas": [{"formula": "Ni3Pt", "space_group": "Pm-3m", "share_of_atoms": 0.444, "formation_energy_eV_per_atom": -0.09, "structure_is_from": "the Materials Project"}, {"formula": "CrPt2", "space_group": "I4/mmm", "share_of_atoms": 0.333, "formation_energy_eV_per_atom": -0.413, "structure_is_from": "our own calculations"}, {"formula": "CrPt", "space_group": "P4/mmm", "share_of_atoms": 0.222, "formation_energy_eV_per_atom": -0.477, "structure_is_from": "the Materials Project"}], "energy_above_that_mixture_meV_per_atom": 53}, "structure": {"cell": {"a": 8.356, "b": 3.798, "c": 7.934, "beta": 107.94}, "sites": [["Cr", "4i", 0.3275, 0, 0.7715], ["Ni", "2a", 0, 0, 0], ["Ni", "4i", 0.3366, 0, 0.4516], ["Pt", "4i", 0.0106, 0, 0.3364], ["Pt", "4i", 0.3357, 0, 0.1112]], "relaxed_in": "r²SCAN", "before_relaxation": {"source": "a calculated one from the Alexandria database", "space_group": "C2/m", "cell": {"a": 8.38, "b": 3.811, "c": 7.948, "beta": 107.59}, "sites": [["Cr", "4i", 0.328, 0, 0.7718], ["Ni", "2a", 0, 0, 0], ["Ni", "4i", 0.3354, 0, 0.4519], ["Pt", "4i", 0.0099, 0, 0.3351], ["Pt", "4i", 0.3349, 0, 0.1122]]}}, "run_times": {"relaxation_and_ground_state": ["The learned potential PET-OMat, first guess at the structure, which DFT may not use (9 atoms): 21 s on 4 vCPUs (AMD EPYC).", "r²SCAN single point, 2 runs (9 atoms): 14 s (72 k-points, spin-polarised) and 16 s (384 k-points, light settings) on 4 vCPUs (AMD EPYC).", "r²SCAN single point, 15 runs (spin-polarised): from 10 s (9 atoms, 384 k-points, light settings) to 2.5 min (18 atoms, 192 k-points, light settings) on 16 vCPUs (AMD EPYC), summing to 9.8 min.", "r²SCAN relaxation (9 atoms, 320 k-points, spin-polarised, 7 steps): 5.5 min on 16 vCPUs (AMD EPYC).", "r²SCAN single point (18 atoms, 192 k-points, spin-polarised, light settings): 74 s on 16 vCPUs (AMD EPYC).", "r²SCAN relaxation, 2 runs (18 atoms, spin-polarised, 5 steps): 24 s (160 k-points) and 44 s (168 k-points) on 16 vCPUs (AMD EPYC).", "r²SCAN single point with band energies (18 atoms, 400 k-points, bands at 286 k-points, spin-polarised): 86 s on 16 vCPUs (AMD EPYC).", "r²SCAN single point with density of states (18 atoms, 80 k-points, 640-point k-mesh for the density of states, spin-polarised): 41 s on 16 vCPUs (AMD EPYC).", "r²SCAN+SOC single point with density of states (18 atoms, 80 k-points, 640-point k-mesh for the density of states): 1.9 min on 16 vCPUs (AMD EPYC).", "Together these used 5.8 vCPU-hours."]}}